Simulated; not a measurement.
{"film": "amorphous SiO₂ of low density", "gas": "He", "method": "Plane-wave PAW DFT in VASP 6.6.1, at Γ, in fixed periodic cells with one neutral molecule or atom of the gas. The learned potential PET-MAD-S 1.6, with D3, proposed the sites and paths, and chose the optimiser's steps. Any structure here was then relaxed on r²SCAN+rVV10's own forces, with a cutoff of 400 eV and VASP's standard PAW datasets for most non-metals. Those settings also gave the vibrations, and leave multiple bonds such as N₂'s about 1% too long. Energies are single points at those structures, with more accurate datasets and a cutoff of 600 eV, in r²SCAN+rVV10, rev-vdW-DF2, PBE0-D3(BJ) and r²SCAN. The last lacks long-range dispersion, and any of them may prefer another site or path than the first's. Spin is assumed to be absent. Energies have no zero-point or thermal term, unless they say so.", "cells": "The film is modelled by 5 periodic cells, with no surface, which were chosen from 12 for a low energy and a wide gap. Each was built from chosen groups, with no dangling bond, by Wooten, Winer and Weaire's bond switching on our own rough springs, at a chosen 1.8 g/cm³, so its chemistry is assumed, and a deposited film has more defects. The learned potential PET-MAD-S 1.6 then relaxed each, with or without a brief anneal, and kept whichever of 60 or more local disturbances lowered it, and r²SCAN+rVV10 relaxed it to zero stress. This case tried 5 of them, with their atoms relaxed again in VASP.", "check_against_measurements": "This case has no verdict of its own. r²SCAN+rVV10's medians, with zero-point energy, were compared with measurements by marks that were set beforehand. Plain, melt-quenched amorphous SiO₂ passes, against silica glass. For He, Ne, H₂, O₂, Ar and N₂ the barriers to diffusion are off by 0.11 eV (14%) on average, and the permeabilities, at 200 to 1,000 °C, by a factor of 5. With Kr too, the permeabilities' activation energies are off by 0.16 eV (19%). Ar's barriers are too high, and O₂'s and N₂'s too low. SiO₂ of ordinary density that was built by bond switching is too open: its permeabilities are about 30 times too high, and their activation energies just miss their mark of 25%. A looser set of four barriers to diffusion, whose real films may differ from these cells, is off by 44%, and misses its mark of 35%. He's in amorphous ZrSiO₄ is within 1%, and water's is too low by under 10% in SiO₂ and by about a quarter in porous SiCOH, but H₂'s in hydrogenated carbon is six times too high. Against membranes that probably have pores or defects, with no mark, the activation energies of He and H₂ in SiC:H are six to eight times too high, and in the most methylated SiCOH, He's is about 20% too high and CO₂'s a third of the measured one. So a deposited film may pass a gas far more easily than these cells do.", "known_errors": "These are of the barrier to permeation in r²SCAN+rVV10, with percentages of the values' mean size. A case's cells scatter by 0.42 eV (37%) on average, as a standard deviation, so a median of five is itself rough. In cells of 22 films, nearly all of light elements, eight k-points or single points in a second code (our DFT code) each moved it by under 0.01 eV (under 1%) on average. Relaxing at the final settings moved it by 0.02 eV (1%), mostly through one cell that fell by a fifth. In the learned potential, eight copies of the cell with one molecule lowered it by 0.04 eV (3%) on average, and by up to 0.12 eV, in the 20 that converged. A harder search from another seed gave the same value, to 0.03 eV, in 24 of 28 cells, a lower one in two, a higher one in one, and no path in one. ", "film_alone": {"atoms_in_a_cell": {"Si": 36, "O": 72}, "density_g_per_cm3": 1.95, "median_gap_at_Γ_eV": {"r²SCAN+rVV10": 6.31, "rev-vdW-DF2": 5.48, "PBE0-D3(BJ)": 8.24, "r²SCAN": 6.42}}, "definitions": "A cell's path is the lowest that was found on which the gas can go on without end, in any one direction, through the periodic film. A window is a narrow place between two voids, and a top is a maximum of the energy along a path. The barrier to permeation is the highest top's energy minus the free gas's, and is negative where the whole path lies below that. The barrier to diffusion is that top's energy minus the cell's lowest site's, for a gas that has come to equilibrium among the sites. The gas has to stay whole, with no new covalent bond, though it may bind to a metal's ion, and H₂O, NH₃, HF and H₂ to any cation. Nothing here includes pinholes, cracks, grain boundaries, pores wider than a cell or transport after a reaction, any of which can carry far more in a real film. The potential searched the windows, dropping any hop in which the gas reacts, and it alone shows that a path joins up. DFT converged those of its tops that could be the highest, and their rivals, and then relaxed to both sides of the highest. A ring is a loop of the film's bonds at that top. The gas is followed in straight lines from the top to the minima on both sides, and may cross the smallest ring well before or after the top, which counts only if that ring is still whole. A larger ring is also named if one was found around the gas at the top. A top's lowest vibration is taken for the one along the path, and is left out. The gas's vibrations are harmonic, with the film held. One whose force constant is negative or under 0.05 eV/Å² is listed as soft, and is raised to that wherever it's used. The film's strain energy is that of its atoms as they stand, with the gas taken away, minus the relaxed film's. Two of the film's atoms count as bonded up to 0.33 Å beyond their covalent radii's sum, but not a metal to a metal, Si or Ge, nor two cations that only share an edge. A bond is listed as broken or made only if their distance also changes by more than 0.5 Å.", "cells_with_a_value": 5, "doubts": ["Some of these results are doubtful; see the notes after them."], "median_barrier_to_permeation_eV": {"r²SCAN+rVV10": -0.01, "rev-vdW-DF2": -0.02, "PBE0-D3(BJ)": -0.02, "r²SCAN": 0.02}, "methods_with_dispersion_agree_on_that": {"on_the_sign": true, "spread_eV": 0.01}, "median_barrier_to_diffusion_eV": {"r²SCAN+rVV10": 0.03, "rev-vdW-DF2": 0.03, "PBE0-D3(BJ)": 0.03, "r²SCAN": 0.02}, "r²SCAN+rVV10's_medians_with_the_gas's_zero-point_energy_eV": {"permeation": 0.0, "diffusion": 0.03}, "rough_permeability": {"about": "By transition-state theory at each cell's highest top alone: (kT/h) × (q_top/q_gas) × exp(−E/kT) × L²/(3V) ÷ RT. E is the barrier to permeation with no zero-point energy, L the path's repeat and V the cell's volume. q_top is the partition function of the gas's vibrations there, less the lowest, and q_gas the free ideal gas's in a unit volume, both from the bottoms of their wells. Every method takes r²SCAN+rVV10's vibrations. For a dilute gas, the flux through a film is this times the difference in pressure, divided by the thickness. It leaves out other paths and tops, tunnelling, the film's own motion and any change in the film on heating. It's therefore uncertain by a power of ten at best, and by many where the barrier is high, the film is cold or the cells differ. The barrier to diffusion is so low here that the gas would hardly hop, and this may be far too high.", "median_log10_of_mol_per_m_s_Pa": {"25 °C": {"r²SCAN+rVV10": -12.4, "rev-vdW-DF2": -12.2, "PBE0-D3(BJ)": -12.2, "r²SCAN": -12.9}, "200 °C": {"r²SCAN+rVV10": -12.4, "rev-vdW-DF2": -12.3, "PBE0-D3(BJ)": -12.3, "r²SCAN": -12.7}, "400 °C": {"r²SCAN+rVV10": -12.3, "rev-vdW-DF2": -12.3, "PBE0-D3(BJ)": -12.3, "r²SCAN": -12.6}, "900 °C": {"r²SCAN+rVV10": -12.3, "rev-vdW-DF2": -12.2, "PBE0-D3(BJ)": -12.2, "r²SCAN": -12.4}}, "r²SCAN+rVV10's_in_each_cell": {"25 °C": [-12.0, -11.7, -12.7, -15.1, -12.4], "200 °C": [-12.1, -11.7, -12.5, -14.3, -12.4], "400 °C": [-12.0, -11.6, -12.4, -13.8, -12.3], "900 °C": [-12.0, -11.6, -12.3, -13.3, -12.3]}}, "by_cell": {"cell 1": {"search": "The potential tried 72 windows and relaxed 45 hops among 42 sites, in 6,227 force calls. The path repeats after 12.0 Å. DFT was run at 7 of its 7 tops, and at 2 of rival paths.", "highest_top": {"r²SCAN+rVV10": {"it_is": "a converged saddle", "zero-point_energy_above_the_free_gas's_eV": 0.01, "gas's_wavenumbers_per_cm": ["soft", 150], "nearest_contacts_Å": "He···O 2.85, He···O 2.94, He···O 3.06, He···O 3.12, He···O 3.35, He···Si 3.52", "gas's_Bader_charge": -0.01, "from_its_centre_to_the_untouched_film's_nearest_atom_Å": 2.83, "film's_largest_move_Å": "O 0.02", "film's_strain_energy_eV": 0.0, "film's_bonds_changed": "none", "film's_atoms_within_4_Å_of_that_centre": "O -1.96 1.79 -1.04; O 2.59 -1.33 0.40; O 2.18 -0.60 -2.07; O 2.17 0.56 2.17; O -1.31 2.82 1.25; Si -2.56 2.39 0.33; O -3.32 1.09 0.92; Si 3.11 -1.49 -1.12; Si -2.68 0.99 -2.24; Si 3.24 -0.49 1.61; O -3.13 -0.58 -2.01; O -1.63 1.09 -3.45; O 0.96 2.82 2.63"}}}, "cell 2": {"search": "The potential tried 74 windows and relaxed 90 hops among 45 sites, in 7,727 force calls. The path repeats after 12.5 Å. DFT was run at 6 of its 6 tops, and at 0 of rival paths.", "highest_top": {"energy_above_the_free_gas_eV": {"r²SCAN+rVV10": -0.02, "rev-vdW-DF2": -0.03, "PBE0-D3(BJ)": -0.03, "r²SCAN": 0.0}, "r²SCAN+rVV10": {"it_is": "the highest of a few structures that were relaxed across the path, as no saddle converged near the proposed one", "zero-point_energy_above_the_free_gas's_eV": 0.01, "gas's_wavenumbers_per_cm": ["soft", "soft"], "nearest_contacts_Å": "He···O 3.30, He···O 3.94, He···O 3.95, He···O 3.98, He···O 4.01, He···O 4.10", "gas's_Bader_charge": 0.0, "from_its_centre_to_the_untouched_film's_nearest_atom_Å": 3.31, "film's_largest_move_Å": "O 0.01", "film's_strain_energy_eV": 0.0, "film's_bonds_changed": "none", "film's_atoms_within_4_Å_of_that_centre": "O 0.34 -1.39 2.98; O -1.55 0.50 -3.59; O -0.95 0.84 3.74; O -2.11 2.63 -2.12"}}, "barrier_to_diffusion_eV": {"r²SCAN+rVV10": 0.01, "rev-vdW-DF2": 0.02, "PBE0-D3(BJ)": 0.02, "r²SCAN": 0.0}, "the_step_across_that_top_in_r²SCAN+rVV10": {"gas's_move_Å": 3.0, "film's_largest_move_Å": 0.1, "smallest_ring_found_that_the_gas_passes_through": "Si₁₂O₁₂", "top_above_the_minima_on_its_two_sides,_at_the_relaxations'_settings_eV": [0.0, 0.01]}}, "cell 3": {"search": "The potential tried 76 windows and relaxed 73 hops among 44 sites, in 6,496 force calls. The path repeats after 12.1 Å. DFT was run at 4 of its 4 tops, and at 10 of rival paths.", "highest_top": {"energy_above_the_free_gas_eV": {"r²SCAN+rVV10": 0.0, "rev-vdW-DF2": 0.0, "PBE0-D3(BJ)": -0.02, "r²SCAN": 0.03}, "r²SCAN+rVV10": {"zero-point_energy_above_the_free_gas's_eV": 0.02, "gas's_wavenumbers_per_cm": [70, 210], "nearest_contacts_Å": "He···O 2.71, He···O 2.76, He···O 2.81, He···O 3.14, He···Si 3.24, He···Si 3.38", "gas's_Bader_charge": -0.01, "from_its_centre_to_the_untouched_film's_nearest_atom_Å": 2.69, "film's_largest_move_Å": "O 0.03", "film's_strain_energy_eV": 0.0, "film's_bonds_changed": "none", "film's_atoms_within_4_Å_of_that_centre": "O -1.20 -2.18 1.09; O -0.17 2.71 -0.48; O 1.86 1.46 -1.52; O 1.33 -2.81 0.43; Si -0.23 -3.22 0.31; Si 1.33 2.93 -1.04; O -0.66 -3.40 -1.27; Si -2.60 -2.01 1.89; Si 3.42 1.01 -1.45; O 3.86 0.38 -0.02; O -1.89 3.24 1.37"}}, "barrier_to_diffusion_eV": {"r²SCAN+rVV10": 0.04, "rev-vdW-DF2": 0.05, "PBE0-D3(BJ)": 0.03, "r²SCAN": 0.03}, "the_step_across_that_top_in_r²SCAN+rVV10": {"gas's_move_Å": 4.1, "film's_largest_move_Å": 0.0, "smallest_ring_found_that_the_gas_passes_through": "Si₉O₉", "top_above_the_minima_on_its_two_sides,_at_the_relaxations'_settings_eV": [0.04, 0.04]}}, "cell 4": {"search": "The potential tried 72 windows and relaxed 32 hops among 33 sites, in 6,926 force calls. The path repeats after 12.5 Å. DFT was run at 3 of its 5 tops, and at 3 of rival paths.", "highest_top": {"energy_above_the_free_gas_eV": {"r²SCAN+rVV10": 0.11, "rev-vdW-DF2": 0.15, "PBE0-D3(BJ)": 0.11, "r²SCAN": 0.16}, "r²SCAN+rVV10": {"it_is": "a converged saddle", "zero-point_energy_above_the_free_gas's_eV": 0.03, "gas's_wavenumbers_per_cm": [140, 380], "nearest_contacts_Å": "He···O 2.44, He···O 2.53, He···O 2.53, He···Si 2.86, He···Si 2.88, He···O 3.01", "gas's_Bader_charge": -0.01, "from_its_centre_to_the_untouched_film's_nearest_atom_Å": 2.31, "film's_largest_move_Å": "O 0.13", "film's_strain_energy_eV": 0.02, "film's_bonds_changed": "none", "film's_atoms_within_4_Å_of_that_centre": "O 0.33 2.38 0.44; O 0.49 -2.07 -1.36; O -1.23 -2.03 0.89; Si 1.60 2.29 -0.57; Si -0.71 -2.75 -0.47; O 1.39 1.70 -2.06; O 2.74 1.44 0.22; O 0.76 1.26 2.75; O -0.96 -0.80 3.13; Si 0.63 2.71 2.01; Si -1.73 -2.03 2.44; O -1.94 -2.89 -1.48; Si -0.22 0.47 3.77; Si 1.01 -2.35 -2.87; O 1.33 -0.94 -3.60"}}, "barrier_to_diffusion_eV": {"r²SCAN+rVV10": 0.15, "rev-vdW-DF2": 0.19, "PBE0-D3(BJ)": 0.17, "r²SCAN": 0.17}, "the_step_across_that_top_in_r²SCAN+rVV10": {"gas's_move_Å": 4.5, "film's_largest_move_Å": 0.0, "smallest_ring_found_that_the_gas_passes_through": "Si₈O₈", "top_above_the_minima_on_its_two_sides,_at_the_relaxations'_settings_eV": [0.13, 0.15]}}, "cell 5": {"search": "The potential tried 74 windows and relaxed 47 hops among 45 sites, in 5,712 force calls. The path repeats after 12.3 Å. DFT was run at 8 of its 8 tops, and at 2 of rival paths.", "highest_top": {"energy_above_the_free_gas_eV": {"r²SCAN+rVV10": -0.01, "rev-vdW-DF2": -0.02, "PBE0-D3(BJ)": -0.02, "r²SCAN": 0.02}, "r²SCAN+rVV10": {"zero-point_energy_above_the_free_gas's_eV": 0.02, "gas's_wavenumbers_per_cm": [100, 160], "nearest_contacts_Å": "He···O 2.88, He···O 2.90, He···O 2.91, He···O 2.97, He···Si 3.30, He···O 3.51", "gas's_Bader_charge": -0.01, "from_its_centre_to_the_untouched_film's_nearest_atom_Å": 2.86, "film's_largest_move_Å": "O 0.01", "film's_strain_energy_eV": 0.0, "film's_bonds_changed": "none", "film's_atoms_within_4_Å_of_that_centre": "O 1.10 2.66 -0.01; O -1.63 -1.37 1.97; O 1.55 -0.19 -2.46; O -0.70 -2.89 -0.11; Si -0.98 -2.78 1.47; O 1.38 -2.75 -1.69; O -1.63 3.15 -0.27; Si -0.16 3.66 0.29; O 0.44 -3.00 2.19; Si 2.47 2.69 -0.91; Si 1.87 -1.74 -2.83; Si -1.51 -0.79 3.48; O 3.54 1.52 -0.56; Si 0.41 -3.76 -0.92; O 0.04 -0.81 3.86"}}, "barrier_to_diffusion_eV": {"r²SCAN+rVV10": 0.03, "rev-vdW-DF2": 0.03, "PBE0-D3(BJ)": 0.03, "r²SCAN": 0.02}, "the_step_across_that_top_in_r²SCAN+rVV10": {"gas's_move_Å": 3.5, "film's_largest_move_Å": 0.0, "smallest_ring_found_that_the_gas_passes_through": "Si₉O₉", "top_above_the_minima_on_its_two_sides,_at_the_relaxations'_settings_eV": [0.01, 0.03]}}}, "notes_on_the_results": {"doubts": ["The relaxations from the two sides of cell 1's highest top ended in about the same place, so DFT hasn't shown what it joins."]}, "run_times": ["r²SCAN+rVV10 relaxation and vibrations of the free gas, in VASP (1 atoms): 45 s on 16 vCPUs (AMD EPYC).", "single points in r²SCAN+rVV10, then rev-vdW-DF2, then r²SCAN, then PBE0-D3(BJ), in VASP, 16 runs (1 to 109 atoms): 185 to 2,190 s each on 16 vCPUs (AMD EPYC, Intel Xeon).", "r²SCAN+rVV10 relaxation of the film alone, in VASP, 5 runs (108 atoms): 182 to 556 s each on 16 vCPUs (AMD EPYC, Intel Xeon).", "the search for sites and paths with the learned potential PET-MAD-S 1.6, 5 runs (109 atoms): 820 to 1,536 s each on 16 vCPUs (AMD EPYC).", "r²SCAN+rVV10 relaxation of the gas at a site, in VASP, 20 runs (109 atoms): 150 to 745 s each on 16 vCPUs (AMD EPYC, Intel Xeon).", "r²SCAN+rVV10 search for the saddle at a top, in VASP, 45 runs (109 atoms): 325 to 1,555 s each on 16 vCPUs (AMD EPYC, Intel Xeon).", "r²SCAN+rVV10 relaxations from both sides of the highest top, in VASP, 5 runs (109 atoms): 725 to 1,760 s each on 16 vCPUs (AMD EPYC, Intel Xeon).", "single points in r²SCAN+rVV10, in VASP, 10 runs (108 atoms): 232 to 403 s each on 16 vCPUs (AMD EPYC, Intel Xeon).", "r²SCAN+rVV10 vibrations of the gas in the held film, in VASP, 10 runs (109 atoms): 309 to 614 s each on 16 vCPUs (AMD EPYC, Intel Xeon)."]}